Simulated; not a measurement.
{"formula": "CoO", "space_group": "F-43m", "property": "lattice thermal conductivity", "of": {"temperature_K": 300}, "method": {"name": "the phonons' Boltzmann equation with three-phonon, four-phonon and isotope scattering but none by spins, and wave-like tunnelling between branches, on forces from r²SCAN+U", "program": "The DFT code, phono3py 4.13 and FourPhonon 1.3, with our own scripts for the force constants", "known_error": "In our test of r²SCAN near 300 K on 44 crystals that are bonded in three dimensions, it lay typically 13% above single crystals' measured values and 50% above polycrystals', and one in ten was off by a factor of 2. None of those was a metal or a magnet, or held hydrogen."}, "notes": ["The conductivity is a mean over directions, for the perfect lattice as it is at 0 K, whether or not that survives to this temperature.", "The force constants were fitted to the forces in 54 randomly displaced supercells, with Born charges found by perturbation theory with PBEsol+U, on the crystal as relaxed in that, with a U of 3.32 eV on Co.", "The strongest bonds set the cubic forces' share, which says little of a loosely held atom.", "The carriers' medians are weighted by the heat that each mode carries, and that of the free path needn't be the product of the other two. These medians follow whichever modes still carry the heat, so more scattering can raise them.", "Branches are counted from the lowest at each wavevector.", "The phonons' mesh has 9,261 wavevectors, and a listed mode's share of the heat is that of all its equivalent wavevectors together. The modes nearest Γ also stand for the longer waves that the mesh misses, so their shares, and those of the lowest frequencies, depend on the mesh. The four-phonon rates are sampled at random, so the lifetime and share of a mode that is scattered mostly that way can be far off.", "Tunnelling between branches is in the conductivity, and is left out of the shares of the heat and of the medians.", "The grains' walls are taken to scatter every phonon.", "The heat capacity and the diffusivity too are the vibrations' alone.", "Wavevectors q are in the reciprocal axes of the conventional cell.", "The remaining notes are on the crystal's structure and ground state.", "In our tests on oxides, the gap in r²SCAN with a U missed measured ones by 0.5 eV on average, and was about as often too wide as too narrow.", "r²SCAN+U can choose the wrong magnetic order, or give one to a crystal that really has none."], "caution": "The crystal's structure or ground state is in some doubt; see the notes after the results.", "structure": {"cell": {"a": 4.56}, "sites": [["Co", "4a", 0, 0, 0], ["O", "4c", 0.25, 0.25, 0.25]], "relaxed_in": "r²SCAN+U (U = 2.3 eV on Co)", "starting_structure": "a calculated one from the Materials Project"}, "values": {"conductivity_W_per_m_K": 75, "isotopically_pure_conductivity_W_per_m_K": 75, "conductivity_in_100_nm_grains_W_per_m_K": 31, "frequency_below_which_heat_is_carried_in_100_nm_grains_cm-1": {"50%": 113, "90%": 180}, "percent_of_heat_by_the_lowest_three_branches_in_100_nm_grains": 98, "lattice_thermal_diffusivity_mm2_per_s": 27, "isochoric_heat_capacity_MJ_per_m3_K": 2.78, "heat_carriers": {"median_free_path_nm": 140, "median_speed_km_per_s": 3.2, "median_lifetime_ps": 37, "percent_of_heat_capacity_that_carries_half_the_heat": 2.7}, "frequency_below_which_heat_is_carried_cm-1": {"50%": 82, "90%": 152}, "percent_of_heat_by_frequency_cm-1": {"0 to 40": 15, "40 to 60": 15, "60 to 80": 19, "80 to 100": 14, "100 to 120": 12, "120 to 140": 11, "140 to 160": 7, "160 to 180": 2, "over 180": 5}, "percent_of_heat_by_branch": {"1": 29, "2": 39, "3": 31, "4": 0, "5": 1, "6": 0}, "modes_that_carry_the_most_heat": [{"branch": 3, "at": "q = (1/21, 1/21, 1/21)", "equivalent_wavevectors": 8, "frequency_cm-1": 42, "speed_km_per_s": 6.8, "lifetime_ps": 280, "percent_of_heat": 4.9}, {"branch": 3, "at": "q = (2/21, 2/21, 0)", "equivalent_wavevectors": 12, "frequency_cm-1": 62, "speed_km_per_s": 6.2, "lifetime_ps": 260, "percent_of_heat": 4.2}, {"branch": 3, "at": "q = (1/7, 1/21, 1/21)", "equivalent_wavevectors": 24, "frequency_cm-1": 71, "speed_km_per_s": 6.3, "lifetime_ps": 130, "percent_of_heat": 4.1}, {"branch": 1, "at": "q = (2/21, 0, 0)", "equivalent_wavevectors": 6, "frequency_cm-1": 23, "speed_km_per_s": 3.3, "lifetime_ps": 900, "percent_of_heat": 2.5}, {"branch": 2, "at": "q = (2/21, 0, 0)", "equivalent_wavevectors": 6, "frequency_cm-1": 23, "speed_km_per_s": 3.3, "lifetime_ps": 900, "percent_of_heat": 2.5}, {"branch": 2, "at": "q = (1/7, 1/21, 1/21)", "equivalent_wavevectors": 24, "frequency_cm-1": 35, "speed_km_per_s": 3.1, "lifetime_ps": 270, "percent_of_heat": 2.1}, {"branch": 3, "at": "q = (2/21, 0, 0)", "equivalent_wavevectors": 6, "frequency_cm-1": 39, "speed_km_per_s": 5.6, "lifetime_ps": 250, "percent_of_heat": 2.1}, {"branch": 2, "at": "q = (1/7, 1/7, 1/21)", "equivalent_wavevectors": 24, "frequency_cm-1": 50, "speed_km_per_s": 4.0, "lifetime_ps": 120, "percent_of_heat": 1.4}], "heat_capacity_weighted_anharmonic_linewidth_percent_of_frequency": 0.44, "cubic_forces_at_classical_thermal_displacements_percent_of_harmonic": 22, "four_phonon_percent_of_heat_carrying_phonons_scattering": 19, "tunnelling_percent_of_conductivity": 1}, "ground_state": {"method": "r²SCAN+U", "program": "dft", "energy_above_hull_meV_per_atom": 0, "magnetic_order": "antiferromagnetic"}, "notes_on_the_results": {"notes": ["The forces are those of the antiferromagnetic state that was calculated, at 0 K. Its spins or orbitals then have less symmetry than the crystal, so the fit averages the force constants over their domains, and misses the harmonic forces by 3.6%. Heat that the spins carry is left out, and so is their scattering of phonons. That scattering would lower the lattice's part, above all where the spins are disordered. In our test at 300 K, MnF₂, MnO and MnTe, and NiO and Fe₂O₃ with a U, came out at 0.7 to 1.4 times their measured conductivities, but Cr₂O₃ at 3.4 times.", "The conductivity would be 28% higher without four-phonon scattering, and 5% lower in the relaxation-time approximation.", "Our own correction for the longest sound waves, which phono3py's mesh samples poorly, gives 8% of the conductivity.", "By the fitted force constants, the lowest optical mode at Γ is 441 cm⁻¹, with 79% of its kinetic energy on O and 21% on Co; and the lowest mode of the waves that double the cell, at L, is 85 cm⁻¹, moving the atoms mostly across the wavevector, with 82% of its kinetic energy on Co and 18% on O. A mode can be low because its atoms are heavy, so these shares needn't show which atom is held most loosely.", "A separate calculation of its harmonic spectrum, by frozen waves, found no imaginary mode at its own wavevectors.", "The remaining notes are on the crystal's structure and ground state.", "The lowest calculated mixture of competing phases rests on the fitted energy of Co, with which that metal's compounds are usually off by 0.1 eV for each of its atoms, and seldom by over 0.3. Alloys and other metal-rich compounds of Co are left out in r²SCAN+U, and one of them might lower the mixture.", "In its magnetic order, a distortion strains the crystal by up to 0.5%, which is averaged out in the structure that is given."]}, "run_times": {"this_property": ["Drawing of randomly displaced supercells: 1 s on 4 vCPUs (AMD EPYC).", "r²SCAN+U single point, 48 runs (spin-polarised): from 13 s (32 atoms, 12 k-points) to 57 s (40 atoms, 36 k-points) on 16 vCPUs, summing to 17 min.", "r²SCAN+U single point, 10 runs (24 atoms, spin-polarised): from 34 s (16 k-points) to 42 s (18 k-points) on 4 vCPUs (AMD EPYC), summing to 6.2 min.", "PBEsol+U single point, 5 runs (8 atoms, spin-polarised): from 6 s (5×5×5 k-mesh) to 12 s (400 k-points) on 4 vCPUs (AMD EPYC), summing to 39 s.", "PBEsol+U search for the lowest filling of the orbitals, 2 runs (8 atoms, 32 k-points, spin-polarised, light settings): 4 to 5 s each on 4 vCPUs (AMD EPYC).", "PBEsol+U relaxation (8 atoms, 5×5×5 k-mesh, spin-polarised, 5 steps): 11 s on 4 vCPUs (AMD EPYC).", "PBEsol+U single point with band energies, 3 runs (8 atoms, 400 k-points, spin-polarised): from 14 s (bands at 14 k-points) to 19 s (bands at 70 k-points) on 4 vCPUs (AMD EPYC), summing to 51 s.", "PBEsol+U DFPT permittivity and Born charges with their ground state (8 atoms, 245 k-points, further k-points of its own for the field's response, spin-polarised): 27 s on 16 vCPUs (AMD EPYC).", "phono3py and FourPhonon, phonon Boltzmann transport with three-phonon scattering and randomly sampled four-phonon processes, after a fit of force constants to given forces (2 atoms, 9,261 three-phonon q-points): 82 s on 16 vCPUs (AMD EPYC).", "Together these used 5.6 vCPU-hours."]}}